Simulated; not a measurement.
{"formula": "InGaAlSb3", "space_group": "Imm2", "property": "orbital make-up of the electronic states", "method": {"name": "r²SCAN+rVV10, with Löwdin's projections of the states", "program": "our DFT code", "known_error": "In our tests on 61 crystals, our DFT code and VASP agreed within 0.05 eV on a centre and 1 point on a share nine times in ten, but another choice of orbitals often changes a share by 10 to 60% of itself, and typically moves a centre by 0.1 eV, or by 0.3 for an early metal's d and 0.7 for a metal's p."}, "notes": ["Our DFT code projects the states on free atoms' orbitals, made orthogonal by Löwdin's method, and our own script averages over energy, so counts and shares are approximate.", "A shell's centre is the mean energy of the middle 80% of its filled states, over all its element's atoms, and its marks are the means around their 10% and 90% points. Its count includes its share of the bonds, so a formally empty shell has one too.", "Energies are from the valence-band top, and states are counted down to −17 eV. A shell may have gaps between its marks, so its centre is a mean and needn't be a level. Weight in a distant band can pull a mark far out, and the centre too.", "The shares of the highest filled and the lowest empty state are means over any states that are degenerate with them. Those within 0.3 eV can differ, since a flatter band nearby can outweigh that state.", "The rest of the states lies in shells that aren't named, such as most elements' outer s, or in no orbital, as between the atoms.", "These states are calculated without spin–orbit coupling, which would split In 5p and Sb 5p.", "The remaining notes are on the crystal's structure and ground state.", "Without spin–orbit coupling, a narrow gap in r²SCAN+rVV10 of a compound of Sb, Te, Hg or Tl can be too wide as well as too narrow.", "With spin–orbit coupling a gap in r²SCAN+rVV10 is usually too narrow, so it needn't be nearer the real one than the gap without."], "structure": {"cell": {"a": 4.417, "b": 4.424, "c": 18.834}, "sites": [["In", "2a", 0, 0, 0], ["Ga", "2a", 0, 0, 0.3305], ["Al", "2a", 0, 0, 0.6705], ["Sb", "2b", 0, 0.5, 0.2509], ["Sb", "2b", 0, 0.5, 0.5911], ["Sb", "2b", 0, 0.5, 0.9095]], "relaxed_in": "r²SCAN+rVV10", "starting_structure": "a calculated one from the Materials Project"}, "values": {"filled_shells": {"In 5s": {"electrons_per_atom": 1.1, "centre_eV": -6.03, "lower_mark_eV": -10.2, "upper_mark_eV": -3.2}, "In 5p": {"electrons_per_atom": 1.9, "centre_eV": null, "lower_mark_eV": null, "upper_mark_eV": -1.0}, "Ga 4s": {"electrons_per_atom": 1.2, "centre_eV": -6.88, "lower_mark_eV": -10.6, "upper_mark_eV": -3.9}, "Ga 4p": {"electrons_per_atom": 2.0, "centre_eV": null, "lower_mark_eV": null, "upper_mark_eV": -1.3}, "Al 3p": {"electrons_per_atom": 1.9, "centre_eV": null, "lower_mark_eV": null, "upper_mark_eV": -1.4}, "Sb 5s": {"electrons_per_atom": 1.4, "centre_eV": -9.54, "lower_mark_eV": -10.7, "upper_mark_eV": -5.9}, "Sb 5p": {"electrons_per_atom": 3.5, "centre_eV": -2.76, "lower_mark_eV": -5.8, "upper_mark_eV": -1.0}}, "shares_within_0.3_eV_of_the_valence_band_top_percent": {"Sb 5p": 80, "In 5p": 9, "Ga 4p": 5, "Al 3p": 4, "the rest": 2}, "shares_within_0.3_eV_of_the_conduction_band_bottom_percent": {"Ga 4s": 28, "Sb 5s": 21, "Sb 5p": 20, "Al 3p": 7, "In 5s": 7, "Ga 4p": 6, "In 5p": 5, "the rest": 6}, "shares_of_the_highest_filled_state_percent": {"Sb 5p": 84, "In 5p": 8, "Ga 4p": 3, "Al 3p": 3, "the rest": 2}, "shares_of_the_lowest_empty_state_percent": {"Ga 4s": 35, "Sb 5s": 30, "Sb 5p": 13, "In 5s": 10, "Al 3p": 3, "In 5p": 1, "the rest": 9}}, "ground_state": {"method": "r²SCAN+rVV10", "program": "our DFT code", "energy_above_hull_meV_per_atom": 13, "magnetic_order": "none"}, "notes_on_the_results": {"notes": ["Part of In 5p lies far down, among the s bands, which pull its lower mark down to −9.8 eV, and can pull its centre too, which comes out at −3.58 eV, so neither is given as a value.", "Part of Ga 4p lies far down, among the s bands, which pull its lower mark down to −9.8 eV, and can pull its centre too, which comes out at −3.77 eV, so neither is given as a value.", "Part of Al 3p lies far down, among the s bands, which pull its lower mark down to −9.8 eV, and can pull its centre too, which comes out at −3.90 eV, so neither is given as a value."]}, "run_times": {"this_property": ["Our DFT code, r²SCAN+rVV10 single point with density of states (6 atoms, 7×7×7 k-mesh, 13×13×13 k-mesh for the density of states): 28 s on 16 vCPUs (AMD EPYC)."]}}